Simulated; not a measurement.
{"material": "amorphous In₆₇Sn₁₈Zn₉Al₆ oxide", "nominal_atomic_percent": {"Al": 2.36, "In": 26.33, "O": 60.71, "Sn": 7.07, "Zn": 3.54}, "how_its_cells_were_made": "The learned potential PET-MAD-S 1.6 cooled 6 melts of about 99 atoms (starting temperature 3100 to 3600 K) at 68 to 220 K/ps, with its pressure corrected to DFT's, to 45% of their starting temperature, and then to 300 K in a few ps. VASP, in r²SCAN+rVV10 without spin, then relaxed each glass's atoms and volume at 0 K. Springs kept the hot anions from pairing. So fast a quench leaves more disorder than a real glass has, and the composition may really crystallise or unmix.", "cell": "Number 5 of 6. One cell's values scatter about the glass's.", "atoms_in_the_cell": {"Al": 2, "In": 26, "O": 60, "Sn": 7, "Zn": 4}, "structure": {"method": "A learned potential's quench, last relaxed in r²SCAN+rVV10 by our DFT code.", "cubic_cell_side_angstrom": 10.854, "positions_angstrom": {"Al": [[3.06, 2.79, 9.01], [9.99, 4.21, 8.79]], "In": [[0.78, 3.71, 0.9], [0.69, 6.88, 2.02], [5.01, 7.66, 9.72], [0.67, 5.66, 6.41], [5.68, 3.26, 4.66], [3.22, 0.71, 6.22], [8.38, 5.27, 2.6], [5.25, 6.43, 4.35], [1.18, 1.36, 2.81], [1.91, 5.99, 9.53], [9.01, 7.63, 4.64], [6.83, 4.62, 10.73], [0.39, 9.32, 7.53], [0.23, 2.01, 6.35], [6.29, 10.71, 0.94], [8.13, 9.98, 9.1], [1.53, 9.56, 4.28], [8.29, 4.25, 6.18], [8.52, 1.99, 10.79], [8.56, 2.23, 3.15], [0.54, 1.01, 9.6], [9.38, 7.05, 10.53], [2.6, 4.33, 4.18], [3.71, 2.43, 1.01], [3.89, 5.56, 1.44], [3.72, 8.87, 1.9]], "O": [[10.85, 10.52, 2.82], [8.23, 0.76, 1.69], [4.86, 10.35, 5.41], [7.77, 3.97, 4.19], [3.71, 1.46, 10.06], [7.83, 8.45, 6.19], [2.3, 9.5, 6.27], [3.04, 10.62, 3.0], [2.28, 6.42, 5.3], [10.47, 8.33, 0.87], [5.2, 1.35, 1.89], [7.25, 0.18, 7.45], [6.94, 5.67, 6.89], [7.24, 6.72, 3.71], [0.69, 4.84, 8.31], [4.58, 4.67, 3.33], [6.8, 8.31, 8.72], [9.36, 1.39, 4.99], [1.02, 3.82, 5.42], [2.05, 8.13, 2.87], [6.73, 2.76, 6.57], [9.65, 3.28, 7.31], [5.85, 5.82, 9.38], [1.95, 5.25, 2.22], [7.77, 6.32, 0.86], [3.5, 6.08, 8.05], [4.97, 4.05, 0.6], [2.45, 3.93, 10.25], [10.03, 6.29, 3.31], [6.81, 0.66, 9.96], [4.93, 7.18, 2.28], [4.03, 2.0, 4.76], [10.47, 2.85, 2.5], [2.54, 2.86, 2.63], [10.48, 0.4, 7.71], [4.01, 8.76, 8.28], [6.73, 1.41, 4.12], [0.23, 5.76, 0.17], [10.59, 8.99, 5.37], [7.38, 3.11, 9.36], [9.61, 0.09, 10.42], [10.25, 3.0, 10.07], [9.5, 8.35, 8.7], [1.99, 1.95, 7.87], [4.57, 9.56, 0.01], [1.27, 7.42, 7.78], [4.67, 4.75, 5.77], [1.39, 0.84, 4.99], [7.98, 3.55, 1.37], [8.58, 9.2, 3.22], [4.58, 0.57, 7.85], [8.86, 5.61, 9.03], [1.65, 10.1, 9.29], [7.72, 9.11, 0.54], [3.25, 7.02, 0.0], [4.65, 3.27, 8.35], [4.93, 7.62, 5.97], [1.37, 1.61, 0.61], [5.66, 9.64, 2.64], [9.46, 6.15, 6.24]], "Sn": [[3.58, 10.44, 9.3], [9.42, 9.92, 1.46], [4.92, 0.42, 3.67], [8.13, 7.11, 7.67], [5.16, 5.06, 7.64], [6.18, 1.79, 8.32], [3.09, 7.66, 6.77]], "Zn": [[7.63, 1.05, 5.84], [6.05, 9.26, 6.45], [9.6, 10.42, 4.46], [6.93, 8.06, 2.23]]}}, "density": {"method": "The volume that VASP's r²SCAN+rVV10 gave after the learned potential's quench.", "known_error": "It was 4% from the measured density (root mean square) in 45 oxide glasses and dense films.", "g_per_cm3": 6.61}, "thermal_conductivity": {"method": "Calculated by the harmonic theory of Allen and Feldman, in r²SCAN+rVV10 without spin, by our plane-wave PAW DFT code. That relaxed the cell's atoms again at its volume, to 0.003 eV/Å, and found its force constants by perturbation theory, at 500 eV and Γ. They were interpolated to 4×4×4 wavevectors, with the long-ranged forces of the Born charges. A mode's diffusivity sums its couplings to the others by the heat flux, and we gave that sum's delta function a Gaussian's standard deviation of 1.1 meV, which is four spacings of the lower half of the modes. The modes have Bose–Einstein statistics, and the structure is frozen at every temperature. Anharmonicity, the long free paths of sound waves, any electrons' heat and a film's interfaces are left out.", "known_error": "It usually reads low, and it failed its check on films. For about 55 bulk oxide glasses at room temperature, it gave a median 0.8 of the measured value, and 0.65 to 1.1 for eight in ten. About a quarter of those were measured as diffusivities, which we multiplied by our own heat capacities. For 19 oxide and nitride films the median was 0.8 too, but that range was 0.5 to 1.6, and it predicted the changes between one laboratory's films no better than assuming none. In–Zn and In–Ga–Zn oxides read 0.45 to 0.75, and no oxide of Hf or Zr could be checked. Other temperatures are nearly unchecked, and the cold values can be much lower still, as Si₃N₄'s was at 100 K.", "at_300_k_w_per_m_k": 0.806, "along_x_y_and_z_at_300_k_w_per_m_k": [0.743, 0.864, 0.811], "by_temperature_w_per_m_k": {"100 K": 0.452, "150 K": 0.594, "200 K": 0.692, "250 K": 0.759, "300 K": 0.806, "400 K": 0.862, "500 K": 0.893, "600 K": 0.91}}, "dielectric_response": {"method": "Perturbation theory in r²SCAN+rVV10 by our DFT code, on a shifted 2×2×2 mesh, with the ions' part from the harmonic modes at Γ. One soft mode can dominate that part in a cell.", "known_error": "These weren't themselves checked against measurements. In 356 oxide cells both constants were a median 2% above those of a method in VASP, whose static constant erred by about 25% against measured oxides. That one was 1.6 to 1.8 times too high for five of nine films with much La or Zr, and only 0.4 to 0.6 of the four highest measured constants, those of Nb₂O₅, SrTa₂O₆, LaLuO₃ and a bismuth borate.", "electronic_dielectric_constant": 4.34, "static_dielectric_constant": 15.2, "mean_born_charges_e": {"Al": 2.82, "In": 3.28, "O": -2.13, "Sn": 4.0, "Zn": 2.2}}, "notes_on_the_results": {"remarks": ["1 of the 6 melts showed Bragg peaks at first, and ended amorphous only when cooled again, faster."]}, "run_times": ["r²SCAN+rVV10 relaxation, perturbation theory with a field and Allen–Feldman sums in our DFT code (99 atoms): 681 s on 16 vCPUs (AMD EPYC)."]}